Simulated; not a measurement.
{"formula": "SrMoMnP2", "space_group": "I-4m2", "property": "optical response and colour of a metal", "method": {"name": "r²SCAN", "program": "dft", "known_error": "In our tests on 21 metals, its reflectance near 633 nm missed the measured one by 4 percentage points in the median, but by 19 to 28 in copper, TiN and AuAl₂, and in an earlier test by 38 in VN."}, "notes": ["The spectrum is that of independent particles, without local fields or spin–orbit coupling. The free electrons' damping isn't calculated, but taken as 0.1 eV. The transitions between bands are smeared by 0.1 eV, and their lifetimes, which would smooth peaks and dips, are left out.", "A reflectance is a flat surface's at normal incidence, and the colour is that of its mirror reflection in daylight. They and ε are means over polarisations. The film is free-standing and has that mean ε, and the sunlight is AM1.5G. The sphere is far smaller than the wavelength, and a value for a range is a mean over photon energy.", "These are the figures of the magnetic order that is given, and can change much with that order. The plasma energy and colour can be far off if the moments are false.", "The lowest plasmon is taken as the first energy at which ε₁ rises through zero with an ε₂ under 2, or under 5 if that zero is sharp. The strongest peak of energy loss can lie far higher. Over 8 eV ε₁ often grazes zero, so the plasmon can be many eV wide, and another zero could have counted. Its energy hasn't been tested against measurement.", "The remaining notes are on the crystal's structure and ground state.", "r²SCAN can give a metal moments that are too large, or that the real one lacks, and can choose the wrong order."], "values": {"unscreened_plasma_energy_of_free_electrons_eV": 3.09, "least_unscreened_plasma_energy_over_polarisations_eV": 1.96, "polarisation_of_plasmon_and_onset": "across c", "lowest_plasmon_eV": 16.78, "interband_onset_eV": null, "reflectance_percent": {"450 nm": 39, "550 nm": 41, "633 nm": 45, "650 nm": 44}, "permittivity_at_633_nm": {"ε1": 4.3, "ε2": 15}, "interband_ε2": {"0.5 eV": 20, "0.75 eV": 24, "1 eV": 24, "1.25 eV": 14, "1.5 eV": 12, "2 eV": 14, "3 eV": 8.8, "5 eV": 7.4}, "colour_CIELAB": {"L*": 71, "a*": 1, "b*": 3, "C*": 3}, "sunlight_absorbed_by_an_opaque_piece_percent": 55, "daylight_through_a_10_nm_film_percent": 33, "width_of_hyperbolic_range_eV": 0.0, "absorption_of_a_small_sphere_in_water_um2_per_um3": {"400 to 700 nm": 17, "700 to 1350 nm": 7.5}, "mean_interband_ε2_from_800_to_2500_nm": 19}, "structure": {"cell": {"a": 3.939, "c": 12.418}, "sites": [["Sr", "2a", 0, 0, 0], ["Mo", "2c", 0, 0.5, 0.25], ["Mn", "2d", 0, 0.5, 0.75], ["P", "4e", 0, 0, 0.3606]], "relaxed_in": "r²SCAN", "starting_structure": "a calculated one from the Alexandria database"}, "ground_state": {"method": "r²SCAN", "program": "dft", "energy_above_hull_meV_per_atom": 78, "magnetic_order": "ferromagnetic"}, "notes_on_the_results": {"notes": ["The free electrons' plasma energy is 3.09 eV (3.5 across c and 2.0 along c). The plasmon is given for light polarised across c, where the crystal conducts best. That polarisation's ε₁ first rises through zero at 0.67 eV, but with an ε₂ of 25 that is too damped to count as a plasmon. The lowest zero that is sharp, or has little loss, is the plasmon at 16.78 eV.", "Up to 8 eV, the mean ε₂ of the transitions between bands has local peaks of 28 at 0.9 eV and 8.9 at 5.2 eV. For light polarised across c, the ε₂ of the transitions between bands is already over 1 at 0.3 eV, the lowest energy that is looked at, so no onset is given. A clear window, in which it stays under 1 just above the plasmon, is looked for only where the plasmon lies under 5 eV.", "At 633 nm, depending on the polarisation, it reflects 47% across c and 40% along c, a contrast of 6 points by the unrounded values.", "Between 0.5 and 5 eV, a small sphere of it in water absorbs with its most prominent peak at 3.80 eV, where its cross-section for each volume is 39 μm² per μm³ and ε is 0.14 + 6.9i for the polarisation that absorbs most. The sphere's plasmon needs ε₁ near −3.5 and a small ε₂.", "From 6.84 eV to 8 eV, the highest that is looked at, ε₁ is negative for one polarisation and positive for another, and that is the widest of several such stretches. But to count as hyperbolic it has to be larger in size than ε₂ in both, and no such range is 0.05 eV wide. Within that stretch it comes nearest at 7.80 eV, where ε is 1.1 + 4.7i across c and −1.2 + 5.1i along c."]}, "run_times": {"this_property": ["r²SCAN single point with independent-particle optics (5 atoms, 1,024 k-points, 512-point k-mesh for the optics, 71 bands, k·p interpolation between the k-points, spin-polarised): 99 s on 4 vCPUs (AMD EPYC)."]}}